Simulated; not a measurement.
{"subject": "Segregation of C as an interstitial to the metastable form of the coincidence interface of RuAl(110) with O-terminated α-quartz SiO2(0001)", "series": ["Guests as interstitials at the metastable form of the coincidence interface of RuAl(110) with O-terminated α-quartz SiO2(0001), in which the guest changes", "C as an interstitial at the interfaces of RuAl (CsCl type), in which the other material or the faces that meet changes"], "method": "Plane-wave PAW r²SCAN, at a cutoff of 540 eV, with no spin–orbit coupling, zero-point energy or entropy. The periodic cell has 234 sites and one guest for every 1.26 nm² of the interface, 8.4 Å from its images. Its size is fixed, and its second interface, whose atoms are held, is 13.8 Å away across the RuAl. The learned potential PET-MAD proposed forms at the interface from 66 starts. r²SCAN relaxed 6 of those forms, mostly the likeliest to be lowest. The perfect crystal, in a cell of 128 sites, was searched likewise. Throughout, the perfect crystal included, the guest is an added atom. It may prefer another sort of site, which isn't compared here. A guest beside a vacancy wasn't tried, and a large one may lie lower there. Nor was it tried on the sites of the SiO2 or inside that, where it may lie lower. Relaxations ran to 0.015 eV/Å, looser than the program's default, on 3 k-points with a Gaussian smearing of 0.25 eV. Each energy is a single point on 19 k-points, at a smearing of 0.15 eV, with a search for lower electronic states, extrapolated to no smearing. In those the program solves a few k-points and interpolates to the rest, which isn't its default, and the search's trials take a coarser mesh. The other cells' meshes are about as dense. The other methods are such single points on r²SCAN's lowest structures, scaled to their own volume of RuAl: PBEsol (510 eV, lengths × 0.9975) and RPBE (510 eV, lengths × 1.0131). Neighbours are an element's atoms up to 1.25 times as far as its nearest. A segregation energy is a form's energy less that of the guest's lowest form in the perfect crystal, so a negative one means that the interface binds it. Whether the guest would dissolve or precipitate isn't tested.", "known_errors": "In our tests on 6 cases at interfaces, twice the area moved the lowest segregation energy by 0.04 eV on average (8% of the mean size, and at most 0.11 eV), and the change in the work of separation by 0.07 eV on average (8% of the mean size, and at most 0.18 eV). Harder searches on other potentials found a form over 0.05 eV lower, in the bulk or at the interface, in none of 20 random cases, and on the faces in 4 of 20. None of those tests had a compound wire or SiO2. An added guest in a conducting compound has many forms. ", "lab_check": "Too few measurements could be compared to pass or fail our segregation energies at interfaces. Against the only one, a loosely measured enthalpy at Al's interface with Al₂O₃, r²SCAN bound the guest too weakly, by 57% of the measured size.", "clean_interface": {"method": "r²SCAN", "surface_cells_of_wire_and_partner": [10, 6], "angle_between_their_shortest_lattice_vectors_deg": 0.0, "wire_strain_percent": 0, "partner_principal_strains_percent": [1.1, -1.0], "wire_thickness_A": 13.8, "partner_thickness_A": 10.8, "wire_atoms_in_a_full_layer": 20, "wire_atoms_added_at_the_interface": 12, "wires_outer_layers": [{"atoms": 12, "spacing_from_the_partners_first_layer_A": 1.1}], "pairs_across_the_interface": {"Al-O": {"shortest_A": 1.73, "within_2.24_A": {"pairs_per_nm2": 11.9, "mean_A": 1.87}}, "Al-Si": {"shortest_A": 2.62, "within_2.78_A": {"pairs_per_nm2": 0.8, "mean_A": 2.62}}, "Ru-O": {"shortest_A": 2.02, "within_2.54_A": {"pairs_per_nm2": 5.6, "mean_A": 2.19}}, "Ru-Si": {"shortest_A": 2.67, "within_3.08_A": {"pairs_per_nm2": 1.6, "mean_A": 2.83}}}, "work_of_separation_J_m2": 5.75, "parted_face": "The faces keep the interface's own arrangement or number of atoms, so they aren't both perfect.", "work_of_adhesion_against_a_perfect_face_J_m2": 5.1, "work_of_parting_one_layer_within_the_wire_J_m2": 2.83, "bonds_that_the_partners_bare_face_formed_A": {"O-O": [1.45, 1.61, 1.61, 1.62, 1.62]}, "partner": "Every layer of it has distorted, by 0.16 to 1.11 Å.", "doubts": ["Some of these results are doubtful; see the notes after them."], "found_by": "learned potentials' searches over translations and the number of the wire's formula units, with the lowest forms relaxed in r²SCAN. The orientation and termination were chosen, and the interface was kept sharp.", "antisites": "The clean interface already has Ru on sites of the crystal's Al (0.5 to 2.6 Å from the plane). Sites here are named by their atoms in the clean cell. So a guest or vacancy in such an atom's place is really on the other sublattice, and its binding includes that antisite's removal, while the other element in its place restores the crystal's order.", "notes_on_the_results": {"doubts": ["It has an electronic state 0.21 eV a cell below the one in which it was relaxed."]}}, "doubts": ["Some of these results are doubtful; see the notes after them."], "in_the_perfect_crystal": [{"form": "interstitial", "r²SCAN": {"nearest_site_of_the_clean_cell_A": 1.49, "guest_to_neighbours_A": {"Al": [1.93, 1.93], "Ru": [2.02, 2.02, 2.02, 2.02]}, "guest_Voronoi_volume_A3": 7.9, "largest_move_of_the_host_A": 0.44, "guest_Bader_charge_e": -1.61}}, {"form": "interstitial", "r²SCAN": {"nearest_site_of_the_clean_cell_A": 1.49, "guest_to_neighbours_A": {"Ru": [1.78, 1.78], "Al": [2.2, 2.2, 2.2, 2.2]}, "guest_Voronoi_volume_A3": 8.6, "largest_move_of_the_host_A": 0.29, "guest_Bader_charge_e": -1.57, "above_the_lowest_eV": 1.33}}], "at_the_interface": [{"form": "interstitial, 0.5 Å from the plane", "such_places_per_nm2": 0.79, "r²SCAN": {"nearest_site_of_the_clean_cell_A": 1.58, "guest_to_neighbours_A": {"Ru": [1.87, 2.0, 2.01], "Al": [1.95]}, "guest_Voronoi_volume_A3": 12.4, "largest_move_of_the_host_A": 0.39, "guest_Bader_charge_e": -1.13, "segregation_energy_eV": -1.14}}, {"form": "interstitial, 1.5 Å from the plane", "such_places_per_nm2": 0.79, "r²SCAN": {"nearest_site_of_the_clean_cell_A": 1.78, "guest_to_neighbours_A": {"Ru": [1.93, 1.94, 1.95], "Al": [2.14]}, "guest_Voronoi_volume_A3": 14.7, "largest_move_of_the_host_A": 0.7, "guest_Bader_charge_e": -0.88, "segregation_energy_eV": -1.13}}, {"form": "interstitial, 1.3 Å from the plane", "such_places_per_nm2": 0.79, "r²SCAN": {"nearest_site_of_the_clean_cell_A": 1.9, "guest_to_neighbours_A": {"Ru": [1.89, 1.99], "Al": [2.01, 2.3]}, "guest_Voronoi_volume_A3": 14.1, "largest_move_of_the_host_A": 0.6, "guest_Bader_charge_e": -1.36, "segregation_energy_eV": -0.77}}, {"form": "interstitial, 1.3 Å from the plane", "such_places_per_nm2": 0.79, "r²SCAN": {"nearest_site_of_the_clean_cell_A": 1.75, "guest_to_neighbours_A": {"Ru": [1.87, 1.88, 2.04], "Al": [2.29, 2.56]}, "guest_Voronoi_volume_A3": 11.6, "largest_move_of_the_host_A": 0.5, "guest_Bader_charge_e": -0.97, "segregation_energy_eV": -0.6}}, {"form": "interstitial, 0.3 Å from the plane", "such_places_per_nm2": 0.79, "r²SCAN": {"nearest_site_of_the_clean_cell_A": 1.39, "guest_to_neighbours_A": {"Ru": [1.88, 1.89, 1.95], "Al": [2.33]}, "guest_Voronoi_volume_A3": 13.0, "largest_move_of_the_host_A": 0.5, "guest_Bader_charge_e": -0.77, "segregation_energy_eV": -0.52}}, {"form": "interstitial, 1.3 Å from the plane", "such_places_per_nm2": 0.79, "r²SCAN": {"nearest_site_of_the_clean_cell_A": 1.52, "guest_to_neighbours_A": {"Ru": [1.93, 2.05, 2.06, 2.15], "Al": [2.06, 2.16]}, "guest_Voronoi_volume_A3": 10.0, "largest_move_of_the_host_A": 0.65, "guest_Bader_charge_e": -1.36, "segregation_energy_eV": -0.5}}], "lowest_form": {"segregation_energy_eV": {"r²SCAN": -1.14, "PBEsol": -0.91, "RPBE": -0.98}, "agreement": "The methods agree on the sign. In r²SCAN, PBEsol and RPBE the interface binds the guest. They span 0.23 eV, or 20% of the largest."}, "cohesion": {"method": "The cell is parted between its two materials by 13 Å of vacuum, with a dipole correction, and relaxed. The change in the work of separation is the guest's energy on the faces less that in its lowest form at the interface (Rice and Wang's measure), so a positive one strengthens it and a negative one embrittles it. This is ideal brittle parting, with no plasticity, and it matters only as far as the guest gathers there. r²SCAN relaxed 2 of the potential's forms on the faces. The two materials stay joined at the cell's second interface.", "lab_check": "This sort missed its lab check, of the sign of a guest's effect on adhesion. With the guest in the lowest form that counted on either face, r²SCAN (in some cases r²SCAN+rVV10) had the right sign in 12 of 13 cases where it lowers a measured adhesion, and in 6 of 11 where it raises one (3 of 11 before we found values on oxides' faces unsound, and stopped counting them). With the guest kept on the wire's face those were 9 of 13 and 9 of 11. Most of the measurements are loose, and a bare face can be far more reactive than a real one.", "doubts": ["The bare oxygen-rich face is far more reactive than a real one, and the lowest way of pairing its oxygens wasn't searched for.", "Some of these results are doubtful; see the notes after them."], "with_the_guest_on_the_face_of_the_wire": {"form": "added, 0.7 Å beneath the outermost plane of the face of RuAl, though open to the vacuum", "r²SCAN": {"guest_to_neighbours_A": {"Ru": [1.93, 1.99, 1.99], "Al": [2.11]}, "largest_move_of_the_host_A": 0.26, "guest_Bader_charge_e": -0.95, "change_in_work_function_eV": -0.03, "segregation_energy_eV": -1.31}, "change_in_work_of_separation_eV_per_guest": {"r²SCAN": -0.17, "PBEsol": -0.34, "RPBE": -0.26}, "at_this_coverage": {"r²SCAN": {"J_m2": -0.02, "percent_of_the_clean_work": -0.4}}, "agreement": "The methods agree on the sign. In r²SCAN, PBEsol and RPBE it lowers the work of this parting, which may not be the easiest. They span 0.17 eV, or 50% of the largest."}, "with_the_guest_on_the_face_of_the_other_material": "No value is given. That parting may be the easier one.", "notes_on_the_results": {"doubts": ["In r²SCAN, PBEsol and RPBE, on the faces, the cell without the guest is magnetic, and the guest can change its moments.", "The clean RuAl parts more easily within itself, so this isn't where the joint would break, and its own atoms may also gain by staying on the other face.", "So its faces are metastable, and the value of a guest that disturbs them is unsure by up to about 2.1 eV."]}}, "structure": {"about": "The lowest form at the interface, relaxed in r²SCAN, in Å, from the guest outwards. The interface is normal to z.", "cell": [[0.0, 8.436, 0.0], [-14.914, 0.0, 0.0], [-0.378, -0.368, 24.604]], "atoms": "C 0.00 0.00 0.00; Ru 1.87 0.02 0.08; Al -1.84 -0.61 0.16; Ru 0.23 1.98 -0.16; Ru 0.19 -0.06 -2.00; O -2.62 0.70 1.31; O 2.23 -1.56 1.37; Al -1.41 1.98 -2.13; O -0.52 1.05 3.02; O -2.16 -2.18 1.05; Si -1.71 1.80 2.18; O 0.13 -1.47 2.99; O -1.18 2.95 1.16; Al -1.37 -2.11 -2.26; Al 1.85 2.07 -2.05; Al 1.60 -2.16 -2.19; Si 1.16 -2.44 2.23; Ru -2.94 -0.05 -2.03; O 0.31 -3.39 1.24; O 3.53 0.61 1.30; Ru 3.18 -0.05 -2.13; Si 0.10 -0.16 3.92; Ru 3.29 -2.19 -0.24; Al -1.20 -3.85 0.30; Al -4.02 0.92 0.00; Al -1.33 -0.04 -4.23; Ru 1.69 4.22 -0.26; Al 1.68 -0.03 -4.26; Ru 0.07 4.13 -2.07; Ru 0.19 2.08 -4.15; Al 4.68 0.74 -0.13; Si -3.43 -2.52 2.09; Ru 0.17 -2.15 -4.23; O 1.59 0.13 4.48; O -2.60 2.62 3.24; O 2.96 2.87 2.71; Si 4.08 1.86 2.17; O 2.06 -3.21 3.33; O -4.25 -1.22 2.62; O -0.83 -0.49 5.20; Al -4.31 -2.24 -2.14; Ru -2.73 4.18 -1.95; O -2.70 -3.17 3.38; Al -4.32 2.21 -2.32; O -4.81 2.33 0.88; Ru -2.79 2.07 -4.26; Ru -2.84 -2.15 -4.26; Ru 4.73 2.20 -2.19; O 5.04 2.41 0.96; Ru 3.19 2.08 -4.21; O -3.28 0.16 4.65; Al 4.67 -2.13 -2.48; Ru 3.27 4.22 -2.12; Ru 3.13 -2.15 -4.31; O -4.42 -3.50 1.34; Ru 5.58 -1.94 -0.29; Al -4.48 3.96 -0.09; Ru -5.65 0.02 -1.98; Si -4.62 -0.20 3.82; O -0.68 4.02 4.49; Al -4.31 -0.02 -4.32; Si -2.25 3.93 4.14; Al -1.35 4.19 -4.31; O 4.98 1.35 3.40; Al 1.66 4.18 -4.27; O -5.20 1.15 3.19; Si 2.76 3.92 3.94; Si 2.68 -0.34 5.60; Si -2.30 -0.31 5.83; O 1.78 3.34 5.09; Ru 0.17 -0.04 -6.34; Al 4.67 -0.03 -4.29; O 5.58 -1.18 2.84; O 4.12 -0.60 4.92; Ru 6.14 -0.05 -2.03; Al 5.23 3.95 0.07; Si -5.99 1.94 2.01; Si 5.35 -0.11 4.01; Al -1.28 2.08 -6.33; Si 0.33 3.69 5.72; O 5.70 -3.46 1.47; Al -1.31 -2.15 -6.36; Al 1.63 2.07 -6.35; O 2.27 -1.73 6.31; Al 1.65 -2.14 -6.39; O -0.21 2.39 6.51; Ru -2.80 -0.03 -6.37; Ru 3.15 -0.01 -6.38; Al -7.14 -0.15 0.01; O -7.06 1.03 1.29; O -2.85 -1.71 6.45; Si 6.57 -2.28 2.18; O 2.80 0.83 6.71; Al -4.30 4.18 -4.22; O -3.08 3.78 5.50; O -2.25 0.79 7.02; Ru -5.76 -2.13 -4.27; Ru -5.83 2.08 -4.26; O -5.69 -0.80 4.86; O 4.22 -4.24 4.59; Ru -5.95 4.20 -2.14; O 0.39 -3.50 6.74; Ru 0.18 4.19 -6.37; Al 4.71 4.20 -4.35; O 7.44 -1.63 0.96; Ru 6.18 2.07 -4.25; Al -7.20 -2.03 -2.21; Al -7.30 2.02 -2.09; Ru 6.20 -2.12 -4.34; Ru 6.30 -4.18 -2.17; O -6.70 3.22 2.66; Al -4.32 2.07 -6.34; Si 1.34 -2.39 7.46; Si -1.21 1.85 7.66; Al -4.30 -2.13 -6.39; Ru -2.82 4.18 -6.38; Al 4.66 2.08 -6.35; Al 4.64 -2.13 -6.42; O 0.47 -1.20 8.11; Ru 3.15 4.17 -6.37; O 6.71 0.08 4.86; Al -7.24 -0.03 -4.22; O 4.94 2.33 6.37; O -5.59 -4.10 4.76; Si -4.62 3.86 5.95; O -5.06 2.38 6.42; Al -1.29 -0.04 -8.47; Si 3.87 1.78 7.46; Ru -5.80 -0.03 -6.38; O -7.41 -2.83 3.38; Si 5.36 3.72 5.65; Al 1.63 -0.02 -8.50; Ru 0.17 2.08 -8.46; Ru 0.19 -2.15 -8.50; Si -3.68 -2.35 7.67; Ru 6.15 -0.02 -6.37; O -0.35 1.16 8.83; Si -6.97 4.16 3.94; O 6.78 3.55 4.89; O -2.05 3.06 8.31; Si -7.02 -0.55 5.75; Ru -2.82 2.07 -8.41; Ru -2.80 -2.14 -8.48; O 3.13 3.04 8.12; O -4.67 -3.52 7.17; Ru 3.18 2.06 -8.46; Ru 3.12 -2.13 -8.50; Si 0.24 -0.24 9.38; O 5.46 -3.58 6.80; O 2.17 -3.09 8.65; Al -7.27 4.21 -4.39; Al -4.31 -0.04 -8.50; Al -1.33 4.19 -8.49; Ru -5.77 4.19 -6.40; O -2.64 -2.89 8.78; Al 1.68 4.18 -8.50; O -4.61 -1.23 8.37; Al 4.67 -0.05 -8.52; O -6.75 0.48 6.97; Si -5.97 1.74 7.58; Ru 6.15 4.18 -6.44; O 4.56 0.97 8.67; Al -7.26 -2.13 -6.40; Al -7.27 2.08 -6.42; O 5.58 -1.29 8.11; O -7.46 -1.96 6.37; Si 6.44 -2.51 7.50; O -5.03 1.29 8.82; Al -4.31 4.19 -8.50; O -0.86 -0.97 10.34; O 1.54 0.05 10.30; Ru -5.80 2.07 -8.48; Ru -5.81 -2.14 -8.49; Si 2.74 4.00 9.36; Al 4.60 4.21 -8.51; Si -2.14 -4.25 9.44; Si -4.72 -0.12 9.51; Ru 6.10 2.09 -8.50; Ru 6.15 -2.15 -8.50; Si 5.28 -0.30 9.34; Ru 0.14 0.05 -10.74; Al -1.44 2.12 -10.46; Al -1.26 -2.15 -10.54; Al 1.77 2.10 -10.48; Ru -2.77 -0.07 -10.60; O 1.70 3.22 10.34; Al 1.65 -2.16 -10.65; O -3.43 -0.05 10.51; Ru 3.13 -0.04 -10.62; O -6.97 2.87 8.14; O -0.84 -4.11 10.38; Al -7.32 -0.02 -8.49; Ru 0.17 4.13 -10.64; O 4.38 -1.07 10.49; Al -4.26 2.05 -10.50; Al -4.37 -2.10 -10.52; Al 4.61 -2.14 -10.54; O -3.19 3.71 10.64; O 7.27 -3.14 8.71; Al 4.63 2.07 -10.64; O 3.95 -4.01 10.37; Ru -2.86 4.24 -10.66; Al -1.90 -0.42 11.70; Ru 3.15 4.19 -10.66; Al -7.26 4.18 -8.54; Al 1.40 -0.68 11.95; O 6.54 0.25 10.20; Ru -5.86 -0.01 -10.61; O -5.87 -0.51 10.62; Ru -0.36 -2.50 11.89; Ru 2.45 1.71 11.80; Ru -0.23 1.57 12.19; Ru 6.15 -0.05 -10.70; Si -7.12 3.92 9.35; O -5.78 -4.16 10.21; Ru 3.01 -2.57 11.86; Ru -3.22 1.71 12.01; Al 1.24 3.99 11.93; Al -1.64 3.68 11.99; Al 4.19 -0.12 12.02; Ru -3.24 -2.62 12.11; Ru -5.76 4.14 -10.69; O 6.74 3.33 10.43; Ru 6.09 4.20 -10.62; Al -4.66 -0.45 12.12; Al -7.27 -2.15 -10.60; Al -4.78 3.74 11.64; Al 7.55 2.10 -10.55; Al 4.26 3.55 11.94; Ru 5.94 1.69 11.82; Ru 5.65 -2.43 11.98; Ru -6.12 -2.54 11.91; Ru -6.17 1.68 12.10; Al -7.59 -0.50 11.68; Al 7.15 3.97 12.07"}, "notes_on_the_results": {"doubts": ["The clean interface is only metastable. ", "In r²SCAN and RPBE, at the interface, the cell without the guest is magnetic, which may be an artefact."]}, "run_times": ["relaxations with the learned potential PET-MAD, which propose the guest's sites, 4 runs (128 to 234 atoms): 138 to 2,139 s each on 16 vCPUs (AMD EPYC).", "r²SCAN relaxation, 3 runs (128 to 129 atoms): 159 to 207 s each on 8 vCPUs (AMD EPYC, Intel Xeon).", "r²SCAN single point, with a search for lower electronic states, in the DFT code, 4 runs (128 to 235 atoms): 33 to 174 s each on one H100.", "r²SCAN single point, with a search for lower electronic states, in the DFT code, 2 runs (129 atoms): 331 to 464 s each on 16 vCPUs (AMD EPYC, Intel Xeon).", "PBEsol stresses of the perfect crystal, for its lattice, in the DFT code (2 atoms): 5 s on 16 vCPUs (AMD EPYC).", "PBEsol single point, with a search for lower electronic states, in the DFT code (129 atoms): 142 s on 16 vCPUs (Intel Xeon).", "PBEsol single point, with a search for lower electronic states, in the DFT code, 6 runs (128 to 235 atoms): 25 to 131 s each on one H200.", "RPBE stresses of the perfect crystal, for its lattice, in the DFT code (2 atoms): 5 s on 16 vCPUs (AMD EPYC).", "RPBE single point, with a search for lower electronic states, in the DFT code (129 atoms): 222 s on 16 vCPUs (Intel Xeon).", "RPBE single point, with a search for lower electronic states, in the DFT code, 6 runs (128 to 235 atoms): 24 to 145 s each on one H200.", "r²SCAN relaxation, 7 runs (234 to 235 atoms): 380 to 1,430 s each on 16 vCPUs (AMD EPYC, Intel Xeon).", "r²SCAN single point, with a search for lower electronic states, in the DFT code, 9 runs (234 to 235 atoms): 157 to 368 s each on one H200.", "r²SCAN relaxation, 6 runs (234 to 235 atoms): 22 to 36 s each on one H100.", "r²SCAN relaxation, 6 runs (234 to 235 atoms): 44 to 74 s each on one H200."]}